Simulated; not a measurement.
{"formula": "Li4Ta3NbO12", "space_group": "R3", "property": "point defect", "of": {"defect": "Nb on Ta's site", "site": ["Ta", "3a", 0, 0, 0.3905]}, "method": {"name": "DD-RSH-CAM supercell at one k-point, with the atoms held where r²SCAN left them after a search in PBEsol, and corrected for its size", "program": "VASP 6.6.1, with our DFT code for the band gap and the permittivities, and pydefect 0.10.1 for the correction", "known_error": "This sort of defect wasn't checked systematically, but donors' levels deeper than 0.1 eV were 0.4 eV from measured ones on average, and anion vacancies' 0.2 eV."}, "notes": ["An electron that might trap itself beside it wasn't sought.", "The remaining notes are on the crystal's structure and ground state.", "In a wide-gap oxide of Ti, V, Nb, Ta, Mo or W, the gap in r²SCAN is typically 0 to 15% below the measured edge of absorption, by our tests."], "caution": "Some of these results are doubtful; see the notes after them.", "values": {"stable_charges": null, "transition_levels": null}, "structure": {"cell": {"a": 5.136, "c": 27.638}, "sites": [["Li", "3a", 0, 0, 0], ["Li", "3a", 0, 0, 0.2489], ["Li", "3a", 0, 0, 0.4987], ["Li", "3a", 0, 0, 0.7482], ["Ta", "3a", 0, 0, 0.1405], ["Ta", "3a", 0, 0, 0.3905], ["Ta", "3a", 0, 0, 0.8904], ["Nb", "3a", 0, 0, 0.6402], ["O", "9b", 0.0459, 0.7025, 0.3567], ["O", "9b", 0.0469, 0.3439, 0.1067], ["O", "9b", 0.0469, 0.3436, 0.6066], ["O", "9b", 0.0471, 0.703, 0.8567]], "relaxed_in": "r²SCAN", "starting_structure": "an ordered model of a disordered alloy, made by putting other elements into a structure from the Materials Project or the Crystallography Open Database and relaxing it with the learned potential PET-OMat"}, "ground_state": {"method": "r²SCAN", "program": "our DFT code", "energy_above_hull_meV_per_atom": 1, "magnetic_order": "none"}, "notes_on_the_results": {"notes": ["Charges from +4 to −2 were calculated, in a supercell of 80 atoms whose images lie 10.3 Å apart. There, at one mean-value k-point, away from Γ, VASP relaxed 22 defect structures with PBEsol, and then, with r²SCAN, the best at each charge that the defect held. A relaxation stops, often at its first step in the second functional, once it is predicted to gain under 4 meV more in the first or 8 meV in the second, and that gain is counted. One that runs out of steps may have up to 50 meV left. The size correction (after Kumagai and Oba) uses a static permittivity of 32 to 41 by axis. Of three sites it is on the one that is lowest at a charge of 0, by 0.00 and 0.01 eV in PBEsol. Its other charges were started only there, and on another site its levels may differ.", "VASP then ran DD-RSH-CAM on six of the defect's structures and on the perfect cell, with the atoms held. Those are the states that were stable in r²SCAN or might become so, and the hybrid hasn't tested any other charge. The valence-band top is the perfect cell's highest level, moved by r²SCAN's step from its k-point to the true top, and the gap of 6.3 eV is DD-RSH-CAM's by our DFT code. These values leave out spin–orbit coupling, which narrows the ground state's gap by 0.08 eV. DD-RSH-CAM's share of exact exchange falls from 100% at short range to 21% at long range, which is the inverse of the crystal's electronic permittivity, and is half way between at 0.3 Å. Where a band edge is made of d levels whose shell isn't full, DD-RSH-CAM's gap can be far too wide: by 1 to 3 eV in the monoxides from MnO to NiO (Liu et al., 2020, J. Phys.: Condens. Matter 32, 015502). In our tests it is 0.7 eV too wide in TiO₂, whose shell is empty, and in LiCoO₂, whose cobalt has no moment, it is 6.5 eV where HSE06 gives 4.2.", "Its levels in DD-RSH-CAM aren't settled, since at a charge of −2 a carrier has a wide orbital, which in so small a cell gains up to 0.4 eV too much by exchange with itself.", "Counting from the valence-band top, the study from r²SCAN's energies, in HSE06's gap of 5.2 eV, has (+3/0) at 0.88 eV; (0/−1) at 4.55 eV. That puts (+3/0) 4.30 eV and (0/−1) 0.63 eV below HSE06's conduction-band bottom. Not all of that study's levels are settled.", "These further numbers aren't settled. By DD-RSH-CAM's own states, at +3, +2, +1, 0, −1 and −2, the metastable (+1/0) lies 1.69 eV above the valence-band top, (+3/0) lies 1.80 eV above the valence-band top, (0/−1) lies 0.93 eV below the conduction-band bottom and (−1/−2) lies 0.43 eV below the conduction-band bottom. The energy of so spread an electron depends on the cell. At its one k-point, the perfect crystal's lowest empty level lies 0.00 eV above the conduction-band bottom, and the electron gains up to 0.40 eV by exchange with itself."]}, "run_times": {"this_property": ["Our DFT code, r²SCAN DFPT permittivity and Born charges with their ground state (20 atoms, 49 k-points, 49-point k-mesh for the density and further k-points of its own for the field's response): 16 s on 16 vCPUs (AMD EPYC).", "Our DFT code, RPA@r²SCAN dielectric matrix at one q-point with its ground state (20 atoms, 4 k-points, 878 empty bands, 150 eV screening cutoff): 14 s on 16 vCPUs (AMD EPYC).", "Our DFT code, DD-RSH-CAM single point (20 atoms, 32 k-points): 37 s on 16 vCPUs (AMD EPYC).", "Our DFT code, DD-RSH-CAM's screened stand-in single point with band energies (20 atoms, 32 k-points, bands at 4 k-points): 70 s on 16 vCPUs (AMD EPYC).", "Our DFT code, r²SCAN single point (20 atoms, 49 k-points): 9 s on 4 vCPUs (AMD EPYC).", "Our DFT code, HSE06 single point with band energies (20 atoms, 32 k-points, bands at 4 k-points): 54 s on 16 vCPUs (AMD EPYC).", "Our DFT code, r²SCAN single point with band energies (20 atoms, 108 k-points, bands at 4 k-points): 15 s on 4 vCPUs (AMD EPYC).", "Our DFT code, r²SCAN DFPT Γ-point phonons, permittivity and Born charges with their ground state (20 atoms, 49 k-points, 49-point k-mesh for the density and further k-points of its own for the field's response): 32 s on 16 vCPUs (AMD EPYC).", "pydefect, finite-size charge corrections, 33 runs: 2 to 4 s each on 4 vCPUs, summing to 77 s.", "Its runs, timed or not, include those on the perfect crystal, and the semilocal search for the defect's structures."]}}